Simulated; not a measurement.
{"formula": "K3Sb", "space_group": "P6_3/mmc", "property": "spin–orbit splittings at the band edges", "method": {"name": "r²SCAN with spin–orbit coupling", "program": "dft", "known_error": "In our tests on 11 semiconductors with no atom heavier than tellurium, r²SCAN's split-off energies were typically 5% under the measured ones (in Carrier and Wei, arXiv:cond-mat/0403409), while its gaps are usually too narrow, and its spin splittings have had only one test against measurement (Sakano et al., arXiv:1205.3005)."}, "notes": ["The bands, and so the gap, were made self-consistent with spin–orbit coupling, with no atom moved.", "The crystal has an inversion, which with time reversal keeps every level twofold, so no band's spins are split.", "The remaining notes are on the crystal's structure and ground state.", "Without spin–orbit coupling, a narrow gap in r²SCAN+rVV10 of a compound of Sb, Te, Hg or Tl can be too wide as well as too narrow.", "With spin–orbit coupling a gap in r²SCAN+rVV10 is usually too narrow, so it needn't be nearer the real one than the gap without."], "values": {"r²SCAN_gap_without_the_coupling_eV": 0.84, "r²SCAN_gap_with_the_coupling_eV": 0.74, "valence_top_at": "Γ", "conduction_bottom_at": "Γ", "valence_spin_splitting_meV": 0, "valence_spin_splitting_coefficient_α_eV_Å": 0, "conduction_spin_splitting_meV": 0, "conduction_spin_splitting_coefficient_α_eV_Å": 0}, "measured": ["Measured: band gap 1.1 eV (hexagonal, n-type photocathode).", "Measured: band gap 1.1 eV (hexagonal, Na3As type, n-type)."], "structure": {"cell": {"a": 6.029, "c": 10.675}, "sites": [["K", "2b", 0, 0, 0.25], ["K", "4f", "1/3", "2/3", 0.5832], ["Sb", "2c", "1/3", "2/3", 0.25]], "relaxed_in": "r²SCAN+rVV10", "starting_structure": "a measured one from the Crystallography Open Database"}, "ground_state": {"method": "r²SCAN+rVV10", "program": "dft", "energy_above_hull_meV_per_atom": 0, "magnetic_order": "none"}, "notes_on_the_results": {"notes": ["Without the coupling, neither edge is a threefold level that lies clear of the other bands, so no split-off energy is given."]}, "run_times": {"this_property": ["r²SCAN single point, 2 runs (8 atoms): 7 s (48 k-points) and 9 s (144 k-points) on 4 vCPUs (AMD EPYC).", "r²SCAN single point with band energies, 2 runs (8 atoms, 75 k-points): 9 s (bands at 37 k-points) and 14 s (bands at 57 k-points) on 4 vCPUs (AMD EPYC).", "r²SCAN+SOC single point with band energies (8 atoms, 75 k-points, with a search for the band edges over many further k-points): 9 s on 16 vCPUs (AMD EPYC).", "Together these used 5.0 vCPU-minutes."]}}